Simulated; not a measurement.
{"formula": "NaFeF4", "space_group": "P2_1/c", "property": "orbital make-up of the electronic states", "method": {"name": "r²SCAN+U (U = 2.5 eV on Fe), with Löwdin's projections of the states", "program": "our DFT code", "known_error": "In our tests on eleven compounds of Cr to Ni, VASP's U, which acts on other orbitals than our DFT code's, gave the d states 1 to 9 points more of the valence edge, in one made the lowest empty state another band's, and moved the d states' centre up by up to 0.4 eV and the anion's p down by up to 0.6 in the five where those were compared, while another choice of orbitals often changes a share by 10 to 60% of itself."}, "notes": ["Our DFT code projects the states on free atoms' orbitals, made orthogonal by Löwdin's method, and our own script averages over energy, so counts and shares are approximate.", "A shell's centre is the mean energy of the middle 80% of its filled states, over all its element's atoms, and its marks are the means around their 10% and 90% points. Its count includes its share of the bonds, so a formally empty shell has one too.", "What a shell has below the lowest energy that is counted, as in the 2s bands of N, O and F, is left out, so its count can be short.", "Energies are from the valence-band top, and states are counted down to −12 eV. A shell may have gaps between its marks, so its centre is a mean and needn't be a level. Weight in a distant band can pull a mark far out, and the centre too.", "The U lowers the filled states of the shell that it acts on and raises the empty ones, so these figures depend on its size.", "The shares of the highest filled and the lowest empty state are means over any states that are degenerate with them. Those within 0.3 eV can differ, since a flatter band nearby can outweigh that state.", "The rest of the states lies in shells that aren't named, such as most elements' outer s, or in no orbital, as between the atoms. Most metals' empty p shells aren't projected on, so their neighbours' counts and shares take in part of that weight.", "The remaining notes are on the crystal's structure and ground state.", "In our tests on five chlorides and bromides, the gap in r²SCAN with a U was up to 1.5 eV too narrow. We have tested no fluoride, whose gap may be several eV too narrow.", "r²SCAN+U can choose the wrong magnetic order, or give one to a crystal that really has none."], "values": {"filled_shells": {"Fe 3d": {"electrons_per_atom": 5.5, "centre_eV": -5.04, "lower_mark_eV": -6.4, "upper_mark_eV": -1.2}, "F 2p": {"electrons_per_atom": 5.7, "centre_eV": -2.11, "lower_mark_eV": -4.4, "upper_mark_eV": -0.8}}, "shares_within_0.3_eV_of_the_valence_band_top_percent": {"F 2p": 74, "Fe 3d": 25, "the rest": 2}, "shares_within_0.3_eV_of_the_conduction_band_bottom_percent": {"Fe 3d": 92, "F 2p": 8, "the rest": 1}, "shares_of_the_highest_filled_state_percent": {"F 2p": 75, "Fe 3d": 24, "the rest": 2}, "shares_of_the_lowest_empty_state_percent": {"Fe 3d": 92, "F 2p": 7, "the rest": 1}}, "structure": {"cell": {"a": 7.851, "b": 5.309, "c": 7.512, "beta": 101.17}, "sites": [["Na", "4e", 0.1368, 0.2181, 0.3887], ["Fe", "4e", 0.3276, 0.7411, 0.1993], ["F", "4e", 0.1263, 0.538, 0.1857], ["F", "4e", 0.1872, 0.0217, 0.124], ["F", "4e", 0.3323, 0.6408, 0.9494], ["F", "4e", 0.4595, 0.0625, 0.7949]], "relaxed_in": "r²SCAN+U (U = 2.5 eV on Fe)", "starting_structure": "a measured one from the Crystallography Open Database"}, "ground_state": {"method": "r²SCAN+U", "program": "our DFT code", "energy_above_hull_meV_per_atom": 0, "magnetic_order": "antiferromagnetic"}, "run_times": {"this_property": ["Our DFT code, r²SCAN+U single point with density of states (24 atoms, 80 k-points, 704-point k-mesh for the density of states, spin-polarised): 8.4 min on 16 vCPUs (AMD EPYC)."]}}